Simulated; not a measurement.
{"formula": "Nb2Fe5SiB2", "space_group": "P4/mbm", "property": "optical response and colour of a metal", "method": {"name": "r²SCAN", "program": "dft", "known_error": "In our tests on 21 metals, its reflectance near 633 nm missed the measured one by 4 percentage points in the median, but by 19 to 28 in copper, TiN and AuAl₂, and in an earlier test by 38 in VN."}, "notes": ["The spectrum is that of independent particles, without local fields or spin–orbit coupling. The free electrons' damping isn't calculated, but taken as 0.1 eV. The transitions between bands are smeared by 0.1 eV, and their lifetimes, which would smooth peaks and dips, are left out.", "A reflectance is a flat surface's at normal incidence, and the colour is that of its mirror reflection in daylight. They and ε are means over polarisations. The film is free-standing and has that mean ε, and the sunlight is AM1.5G. The sphere is far smaller than the wavelength, and a value for a range is a mean over photon energy.", "The lowest plasmon is taken as the first energy at which ε₁ rises through zero with an ε₂ under 2, or under 5 if that zero is sharp.", "The remaining notes are on the crystal's structure and ground state.", "r²SCAN puts the magnetic metals Cr, Fe and Co too low in energy beside many of their compounds, so one that has been made can seem unstable, most of all where that element is among its competing phases."], "values": {"unscreened_plasma_energy_of_free_electrons_eV": 2.22, "least_unscreened_plasma_energy_over_polarisations_eV": 1.25, "polarisation_of_plasmon_and_onset": "along c", "lowest_plasmon_eV": null, "interband_onset_eV": null, "reflectance_percent": {"450 nm": 55, "550 nm": 56, "633 nm": 54, "650 nm": 54}, "permittivity_at_633_nm": {"ε1": 19, "ε2": 27}, "interband_ε2": {"0.5 eV": 12, "0.75 eV": 13, "1 eV": 24, "1.25 eV": 23, "1.5 eV": 26, "2 eV": 27, "3 eV": 25, "5 eV": 12}, "colour_CIELAB": {"L*": 79, "a*": -1, "b*": 0, "C*": 1}, "sunlight_absorbed_by_an_opaque_piece_percent": 46, "daylight_through_a_10_nm_film_percent": 14, "width_of_hyperbolic_range_eV": 0.0, "absorption_of_a_small_sphere_in_water_um2_per_um3": {"400 to 700 nm": 7.8, "700 to 1350 nm": 2.4}, "mean_interband_ε2_from_800_to_2500_nm": 20}, "structure": {"cell": {"a": 8.602, "c": 2.84}, "sites": [["Nb", "4g", 0.1764, 0.6764, 0], ["Fe", "2c", 0, 0.5, 0.5], ["Fe", "8j", 0.0672, 0.2147, 0.5], ["Si", "2a", 0, 0, 0], ["B", "4g", 0.3779, 0.8779, 0]], "relaxed_in": "r²SCAN", "starting_structure": "a calculated one from the Alexandria database"}, "ground_state": {"method": "r²SCAN", "program": "dft", "energy_above_hull_meV_per_atom": 133, "magnetic_order": "none"}, "notes_on_the_results": {"notes": ["The free electrons' plasma energy is 2.22 eV (1.2 across c and 3.4 along c). The plasmon is given for light polarised along c, where the crystal conducts best. That polarisation's ε₁ first rises through zero at 0.52 eV, but with an ε₂ of 11 that is too damped to count as a plasmon. That polarisation has no plasmon up to 24 eV.", "Up to 8 eV, the mean ε₂ of the transitions between bands has a local peak of 31 at 2.3 eV. For light polarised along c, the ε₂ of the transitions between bands is already over 1 at 0.3 eV, the lowest energy that is looked at, so no onset is given.", "The absorption of a small sphere of it in water has no strong, clear peak between 0.5 and 5 eV, but rises to 45 μm² per μm³ by 5 eV. The sphere's plasmon needs ε₁ near −3.5 and a small ε₂.", "From 3.69 eV to 4.17 eV, ε₁ is negative for one polarisation and positive for another, and that is the widest of several such stretches. But to count as hyperbolic it has to be larger in size than ε₂ in both, and no such range is 0.05 eV wide. Within that stretch it comes nearest at 3.92 eV, where ε is −3.1 + 16i across c and 6.9 + 27i along c."]}, "run_times": {"this_property": ["r²SCAN single point with independent-particle optics (20 atoms, 288 k-points, 144-point k-mesh for the optics, 260 bands, k·p interpolation between the k-points): 3.1 min on 4 vCPUs (AMD EPYC)."]}}